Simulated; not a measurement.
{"material": "amorphous La₃₁Zr₃₁Y₂₀Ta₁₈ oxide", "family": "amorphous high-κ oxides", "design": {"base": "Zr", "second": "La", "second_percent": 31, "third": "Y", "third_percent": 20, "fourth": "Ta", "fourth_percent": 18, "nitrogen": 0}, "nominal_atomic_percent": {"La": 10.93, "O": 64.73, "Ta": 6.35, "Y": 7.05, "Zr": 10.93}, "method": "One cell of this glass, which learned potentials quenched from the melt and DFT then relaxed. One cell's values scatter about the glass's. Springs kept the hot anions from pairing. So fast a quench leaves more disorder than a real glass has, and the composition may really crystallise or unmix. VASP then calculated the cells in r²SCAN+rVV10 at one k-point, without spin. A cell counts as relaxed if no force is over 0.15 eV/Å. A learned potential proposes how the ions follow a strain or a field, and directions in which it slides are pinned. That can leave one cell's modulus a fifth too high. The moduli are Voigt's averages, an upper bound. Neighbours are counted within 1.32 times the cation's usual distance to its three nearest anions, and their means are over the cations. The mean bond length averages each kind of bond's median. The formation energy is from the elements' crystals and molecules, whose runs had their own cutoff and k-meshes, with no correction. The electrons' responses are plain r²SCAN's. The spectrum is of independent electrons on a finer mesh, with the empty bands raised by HSE06's shift. Tauc's line is fitted where α is 30,000 to 200,000 per cm, and no gap is given where it ends well below the cells' lowest transitions. The index is at 633 nm, from ε∞ in a finite field, with that spectrum's dispersion.", "check_against_measurements": {"summary": "Against measurements on dense films and bulk glasses of oxides and oxynitrides, this method's mean error, and its root-mean-square error in a change, were: density 1% low and 5% (45 cases); Young's modulus 18% low and 21% (29 cases); index 1% high and 3% (34 cases); dielectric constant κ 3% low and 37% (76 cases); Tauc gap 13% low and 23% (31 cases, and 1 with no value). Over amorphous materials of all sorts, they were 1% high and 2% for 50 bond lengths, and 1% high and 13% for 53 coordination numbers. No formation energy or thermal conductivity was compared.", "properties": {"density": {"bar": "met", "least_change_taken_as_resolved": "12%"}, "Young's modulus": {"bar": "missed, with an error in a change of 21% (23% among films), against a bar of 11% and 64% for predicting no change", "least_change_taken_as_resolved": "26%"}, "refractive index": {"bar": "missed, with an error in a change of 4.1% among films, against a bar of 3.5% and 19% for predicting no change", "least_change_taken_as_resolved": "7%"}, "dielectric constant κ": {"bar": "missed, with an error in a change of 37% (45% among films), against a bar of 15% and 90% for predicting no change", "least_change_taken_as_resolved": "57%"}, "Tauc gap": {"bar": "missed, with an error in a change of 23%, against a bar of 9% and 39% for predicting no change", "least_change_taken_as_resolved": "26%"}, "mean bond length": {"bar": "missed, with an error in a change of 2.7% among films, against a bar of 2% and 22% for predicting no change", "least_change_taken_as_resolved": "4%"}, "mean coordination number": {"bar": "missed, with an error in a change of 13% (15% among films), against a bar of 10% and 69% for predicting no change", "least_change_taken_as_resolved": "17%"}}}, "known_limit": "In the comparison with measurements, five of nine films with much La or Zr had a calculated κ of 1.6 to 1.8 times the measured one, though two of LaLuO₃ had a third too little. So a rise in κ that comes from adding either may not be real.", "atoms_in_the_cell": {"La": 11, "O": 64, "Ta": 6, "Y": 7, "Zr": 11}, "density_g_per_cm3": 6.207, "youngs_modulus_gpa": 105.402, "mean_coordination": 6.6, "mean_bond_length_angstrom": 2.266, "formation_energy_ev_per_atom": -3.651, "static_dielectric_constant": 22.949, "refractive_index": 2.09, "tauc_gap_ev": 5.23, "bulk_modulus_gpa": 93.108, "shear_modulus_gpa": 40.189, "electronic_dielectric_constant": 4.225, "hse06_gap_between_levels_at_gamma_ev": 5.006, "failures": [], "structure_from_the_learned_potential": {"cubic_cell_side_angstrom": 11.207, "positions_angstrom": {"La": [[7.213, 9.364, 0.354], [4.949, 1.207, 0.359], [8.492, 3.835, 8.204], [10.972, 6.356, 6.143], [1.537, 0.721, 9.915], [3.369, 9.153, 1.287], [1.157, 6.446, 2.779], [3.69, 2.4, 3.341], [6.441, 6.686, 6.177], [3.788, 1.352, 6.867], [5.507, 9.912, 3.912]], "O": [[10.444, 9.961, 6.533], [3.439, 2.561, 9.31], [6.407, 5.068, 8.58], [0.157, 1.237, 7.546], [0.638, 2.965, 10.721], [1.983, 5.265, 7.317], [3.133, 5.957, 1.284], [7.476, 11.189, 4.029], [0.453, 9.922, 8.821], [1.354, 9.011, 2.846], [10.48, 0.478, 10.093], [2.508, 8.185, 9.261], [10.447, 6.942, 1.65], [6.095, 11.002, 9.953], [7.525, 5.748, 4.27], [4.739, 7.708, 2.912], [8.574, 3.545, 10.702], [10.927, 7.506, 8.263], [0.891, 6.205, 10.52], [8.954, 10.934, 0.869], [1.53, 5.487, 4.807], [5.787, 3.291, 10.536], [3.271, 11.162, 2.908], [4.977, 7.616, 8.236], [8.423, 1.435, 8.947], [8.211, 9.937, 8.614], [9.95, 7.782, 4.49], [1.136, 9.016, 0.255], [9.445, 5.65, 9.568], [5.576, 10.389, 1.629], [7.387, 7.54, 9.888], [10.225, 5.282, 3.895], [6.96, 8.657, 5.202], [3.977, 4.729, 3.977], [5.454, 10.623, 7.332], [1.903, 8.072, 6.546], [2.752, 2.511, 1.059], [7.48, 2.784, 3.461], [5.231, 3.607, 1.986], [4.972, 8.287, 10.883], [9.946, 8.38, 10.484], [4.373, 3.825, 6.971], [10.137, 4.091, 6.367], [5.153, 1.25, 4.945], [10.356, 10.655, 3.38], [8.484, 5.023, 1.793], [9.568, 2.06, 4.638], [8.581, 6.796, 7.236], [1.617, 0.047, 5.378], [0.845, 4.402, 1.632], [2.479, 2.867, 5.501], [7.299, 1.714, 0.953], [2.775, 10.827, 7.978], [1.108, 2.026, 3.386], [3.924, 5.336, 9.468], [5.948, 1.995, 8.048], [0.843, 0.455, 1.293], [8.062, 0.446, 6.606], [8.315, 8.568, 2.284], [3.432, 10.817, 10.797], [4.08, 6.361, 6.068], [10.043, 2.442, 1.417], [7.477, 3.503, 6.091], [6.051, 5.766, 0.687]], "Ta": [[0.798, 2.387, 1.494], [9.073, 7.342, 8.987], [6.926, 0.152, 8.23], [0.693, 8.021, 9.945], [3.037, 4.741, 5.699], [5.005, 3.628, 8.823]], "Y": [[8.941, 9.675, 4.963], [10.2, 4.916, 0.384], [4.338, 9.637, 9.121], [8.858, 1.03, 2.733], [0.253, 2.302, 5.66], [10.471, 9.323, 1.475], [2.351, 4.453, 10.907]], "Zr": [[7.1, 1.68, 5.218], [4.759, 5.796, 2.323], [9.023, 1.535, 10.942], [8.879, 6.777, 3.046], [8.797, 4.047, 4.544], [1.287, 10.959, 3.373], [7.049, 3.78, 1.08], [1.257, 9.899, 6.904], [5.603, 6.572, 10.03], [9.952, 11.136, 8.202], [3.081, 6.876, 7.778]]}}, "structure_relaxed_by_dft": {"cubic_cell_side_angstrom": 11.208, "positions_angstrom": {"La": [[7.229, 9.367, 0.324], [4.939, 1.179, 0.383], [8.487, 3.863, 8.218], [10.944, 6.375, 6.146], [1.558, 0.742, 9.903], [3.371, 9.123, 1.276], [1.164, 6.441, 2.803], [3.688, 2.41, 3.35], [6.439, 6.683, 6.181], [3.787, 1.338, 6.865], [5.511, 9.922, 3.907]], "O": [[10.446, 9.937, 6.543], [3.444, 2.5, 9.28], [6.4, 5.05, 8.582], [0.173, 1.208, 7.518], [0.65, 2.976, 10.728], [1.981, 5.264, 7.338], [3.126, 6.017, 1.289], [7.484, 11.194, 4.023], [0.457, 9.912, 8.835], [1.374, 9.006, 2.865], [10.497, 0.495, 10.095], [2.512, 8.192, 9.268], [10.463, 6.949, 1.657], [6.101, 11.01, 9.955], [7.526, 5.754, 4.276], [4.749, 7.722, 2.923], [8.577, 3.549, 10.699], [10.929, 7.492, 8.27], [0.89, 6.212, 10.512], [8.969, 10.94, 0.854], [1.488, 5.447, 4.838], [5.773, 3.258, 10.538], [3.288, 11.175, 2.885], [4.977, 7.61, 8.234], [8.436, 1.439, 8.934], [8.218, 9.938, 8.63], [9.947, 7.794, 4.486], [1.134, 9.007, 0.273], [9.427, 5.674, 9.595], [5.586, 10.373, 1.619], [7.383, 7.527, 9.892], [10.219, 5.291, 3.886], [6.948, 8.655, 5.209], [3.928, 4.761, 3.966], [5.453, 10.622, 7.325], [1.924, 8.085, 6.541], [2.76, 2.509, 1.06], [7.498, 2.799, 3.458], [5.23, 3.616, 2.009], [4.972, 8.283, 10.874], [9.946, 8.39, 10.483], [4.367, 3.814, 6.965], [10.132, 4.105, 6.37], [5.164, 1.258, 4.925], [10.37, 10.661, 3.392], [8.464, 5.056, 1.773], [9.549, 2.052, 4.662], [8.577, 6.758, 7.24], [1.672, 0.03, 5.375], [0.855, 4.408, 1.639], [2.489, 2.852, 5.497], [7.31, 1.716, 0.967], [2.778, 10.82, 7.984], [1.099, 2.034, 3.395], [3.924, 5.305, 9.468], [5.969, 1.997, 8.023], [0.841, 0.451, 1.304], [8.068, 0.428, 6.597], [8.318, 8.571, 2.256], [3.428, 10.801, 10.794], [4.074, 6.354, 6.074], [10.053, 2.453, 1.409], [7.468, 3.516, 6.096], [6.03, 5.753, 0.674]], "Ta": [[0.808, 2.387, 1.496], [9.07, 7.365, 8.984], [6.922, 0.174, 8.225], [0.694, 8.038, 9.945], [3.025, 4.736, 5.715], [4.983, 3.619, 8.826]], "Y": [[8.938, 9.685, 4.975], [10.201, 4.929, 0.39], [4.345, 9.641, 9.116], [8.869, 1.034, 2.726], [0.252, 2.327, 5.66], [10.478, 9.334, 1.481], [2.335, 4.488, 10.932]], "Zr": [[7.116, 1.689, 5.22], [4.76, 5.811, 2.331], [9.02, 1.54, 10.936], [8.877, 6.782, 3.037], [8.795, 4.057, 4.56], [1.304, 10.954, 3.371], [7.036, 3.787, 1.072], [1.258, 9.911, 6.903], [5.605, 6.565, 10.024], [9.961, 11.121, 8.218], [3.074, 6.882, 7.781]]}}, "run_times": ["melt and quench on the learned potential PET-MAD-S 1.6 (with VASP's single points, to correct its pressure), 6 runs (96 to 100 atoms): 5,283 to 7,937 s each on 4 vCPUs (AMD EPYC, Intel Xeon).", "r²SCAN+rVV10 relaxation in VASP, 6 runs (96 to 100 atoms): 491 to 1,567 s each on 16 vCPUs (AMD EPYC, Intel Xeon).", "r²SCAN response to a field in VASP, 4 runs (99 to 100 atoms): 3,321 to 5,144 s each on 16 vCPUs (AMD EPYC, Intel Xeon).", "r²SCAN+rVV10 force constants in VASP, 4 runs (99 to 100 atoms): 675 to 1,147 s each on 16 vCPUs (AMD EPYC).", "r²SCAN+rVV10 elastic constants in VASP, 5 runs (96 to 100 atoms): 981 to 1,825 s each on 16 vCPUs (AMD EPYC, Intel Xeon).", "HSE06 levels in VASP, 4 runs (99 to 100 atoms): 418 to 661 s each on 16 vCPUs (AMD EPYC).", "r²SCAN optical spectrum in VASP, 4 runs (99 to 100 atoms): 1,320 to 1,653 s each on 16 vCPUs (AMD EPYC, Intel Xeon).", "r²SCAN response to a field in VASP (again, by damped steps, as the Born charges had missed their sum rule) (99 atoms): 3,308 s on 16 vCPUs (AMD EPYC).", "r²SCAN+rVV10 elastic constants in VASP, with no result: 2,254 s on 16 vCPUs (Intel Xeon)."]}